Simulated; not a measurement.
{"formula": "Cu2CdGeS4", "space_group": "Pmn2_1", "property": "relaxed structure and ground state", "method": {"name": "MS2", "program": "VASP 6.6.1", "in_general": "The crystal is relaxed with density functional theory in VASP, a plane-wave PAW code, using MS2, a meta-GGA functional, with spin. DFT starts from a learned potential's guess (PET-MAD or PET-OMat) where that lies near the starting structure, and from the starting structure too where the guess goes far. A few collinear magnetic orders are tried wherever a moment survives, and the relaxation keeps the starting symmetry unless such an order lowers it. All this is at 0 K, for perfectly ordered crystals, without zero-point energy, spin–orbit coupling, a Hubbard U or long-range dispersion forces. VASP gives the energies, forces and stresses, and our own optimiser moves the atoms and the cell, with the stress corrected for the finite cutoff. In our tests, runs on one structure settled in states up to 0.17 eV per atom apart, and volumes were up to 8% too small."}, "values": {"volume_Å3_per_atom": 19.72, "density_g_per_cm3": 4.63, "formation_energy_eV_per_atom": -0.381, "band_gap_eV": 0.71, "least_direct_gap_eV": 0.71, "magnetic_order": "none"}, "structure": {"cell": {"a": 7.691, "b": 6.526, "c": 6.288}, "sites": [["Cu", "4b", 0.2488, 0.1733, 0], ["Cd", "2a", 0, 0.3438, 0.4969], ["Ge", "2a", 0, 0.6775, 0.9943], ["S", "2a", 0, 0.3462, 0.9008], ["S", "2a", 0, 0.705, 0.35], ["S", "4b", 0.2304, 0.8445, 0.8633]], "relaxed_in": "MS2", "starting_structure": "a measured one from the Crystallography Open Database", "before_relaxation": {"space_group": "Pmn2_1", "cell": {"a": 7.692, "b": 6.555, "c": 6.299}, "sites": [["Cu", "4b", 0.248, 0.176, 0], ["Cd", "2a", 0, 0.348, 0.495], ["Ge", "2a", 0, 0.679, 0.99], ["S", "2a", 0, 0.351, 0.894], ["S", "2a", 0, 0.699, 0.338], ["S", "4b", 0.226, 0.844, 0.859]]}}, "measured": ["Measured at an unlisted temperature: a = 7.692 Å, b = 6.555 Å and c = 6.299 Å (Parthé et al., Acta Crystallographica B 25, 1164, 1969; COD 2107119). The relaxed volume is 0.6% smaller. In the measured cell, the relaxed fractional coordinates put every atom within 0.07 Å of its measured place."], "notes_on_the_results": {"notes": ["Relaxed Cu₂CdGeS₄: space group Pmn2_1, 16 atoms in the primitive cell, 19.72 Å³ per atom, 4.63 g/cm³", "Neighbours: Cu has 4 S (2 at 2.29, 1 at 2.31 and 1 at 2.32 Å) [CuS₄ tetrahedron, angles 103 to 115°]. Cd has 4 S (1 at 2.53, 1 at 2.54 and 2 at 2.55 Å) [CdS₄ tetrahedron]. Ge has 4 S at 2.24 Å [GeS₄ tetrahedron, angles 105 to 112°]. S1 has 1 Ge at 2.24 Å, 2 Cu at 2.31 Å and 1 Cd at 2.54 Å. S2 has 1 Ge at 2.24 Å, 2 Cu at 2.29 Å and 1 Cd at 2.53 Å. S3 has 1 Ge at 2.24 Å, 2 Cu at 2.29 and 2.32 Å and 1 Cd at 2.55 Å. The shortest Cu–Cd distance is 3.70 Å, Cu–Ge 3.76 Å, Cd–Ge 3.81 Å and Cu–Cu 3.83 Å.", "Formation energy: −0.381 eV per atom, from fcc Cu (space group Fm-3m), hcp Cd (space group P6_3/mmc), Ge (space group Fd-3m) and orthorhombic S₈ (space group Fddd).", "Magnetism: no moments survive from a start with parallel spins.", "Band gap (MS2): 0.71 eV, direct, at Γ."]}, "run_times": {"this_calculation": ["VASP, MS2 single point (16 atoms, 3×3×3 k-mesh, spin-polarised, light settings): 11 min on 4 vCPUs (AMD EPYC).", "VASP, MS2 single point, 2 runs (16 atoms): 2.8 min (72 k-points) and 4.2 min (64 k-points) on 16 vCPUs (AMD EPYC).", "The learned potential PET-OMat, finite-difference Hessian to precondition DFT's relaxation (16 atoms): 8 s on 4 vCPUs (Intel Xeon).", "VASP, MS2 relaxation (16 atoms, 36 k-points, 3 steps): 5.7 min on 16 vCPUs (Intel Xeon).", "VASP, MS2 single point with band energies (16 atoms, 72 k-points, bands at 99 k-points): 13 min on 16 vCPUs (Intel Xeon).", "Together these used 7.7 vCPU-hours."]}}